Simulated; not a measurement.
{"formula": "Nd3ReO7", "space_group": "Cmcm", "property": "surface energy and band edges", "of": {"face": "(0 0 1)", "termination": "half a plane of NdRe, with 2 O at 0.29 Å beneath it as cut"}, "method": {"name": "r²SCAN on a slab", "program": "our DFT code", "known_error": "Magnets with a gap are untested, and on ten faces of other crystals ionisation energies were on average 0.8 eV too low in r²SCAN and 0.4 eV off in HSE06, and up to 1.7 and 1.1 too low."}, "notes": ["The slab was started in the crystal's magnetic order, and no other was tried at the face.", "The moments are sizes, for each element's outermost atoms, however deep those lie. Each is within a sphere whose radius is about 0.4 of its atom's shortest bond, so a change in that bond at the face changes the value by that alone.", "The cut leaves half of one plane on each side, and a face that ends in a whole plane can have very different values.", "The cut breaks 19.8 Nd–O (2.39 to 2.72 Å) and 7.4 Re–O (1.96 to 2.00 Å) bonds per nm², for the two new faces together.", "The slab's atoms weren't shaken in DFT, so any distortion that orders the orbitals at the face may have been missed. In our tests with a U on six faces whose ions have a choice of orbitals, shaking lowered two surface energies, by 12 and 23%.", "The band edges leave out the 4f levels of Nd, which may really lie in the gap and set the ionisation energy or the affinity.", "Spin–orbit coupling is left out, which can narrow the gap, and move a band edge by tenths of an eV if that has Re character.", "The slab is bare and stoichiometric. A learned potential (PET-OMat) chose its cut and starting positions, from which r²SCAN relaxed it, with its middle held. A reconstruction may have been missed.", "The remaining notes are on the crystal's structure and ground state.", "Nd is calculated as trivalent, with its 4f electrons held in the core, so their moment and levels are left out. Its PAW file is pslibrary's, regenerated with an added f projector that was set by agreement with VASP.", "r²SCAN can choose the wrong magnetic order, or give one to a crystal that really has none."], "caution": "Some of these results are doubtful; see the notes after them.", "structure": {"cell": {"a": 10.906, "b": 7.416, "c": 7.639}, "sites": [["Nd", "4a", 0, 0, 0], ["Nd", "8g", 0.221, 0.3059, 0.25], ["Re", "4b", 0, 0.5, 0], ["O", "4c", 0, 0.4222, 0.25], ["O", "8g", 0.1309, 0.0249, 0.25], ["O", "16h", 0.1253, 0.3154, 0.5383]], "relaxed_in": "r²SCAN", "starting_structure": "a measured one from the Crystallography Open Database", "slab": {"atoms": 132, "thickness_A": 22.9, "surface_cell": {"a": 7.42, "b": 10.91, "gamma": 90.0}}}, "values": {"surface_energy_J_per_m2": 1.28, "ionisation_energy_eV": 3.72, "electron_affinity_eV": 3.3, "gap_at_face_eV": 0.42, "tensile_surface_stress_averaged_over_directions_N_per_m": 0.0, "outer_atoms_move_out_from_slab_middle_A": {"Nd": -0.19, "Re": -0.18}, "moment_within_spheres_of_topmost_atoms_μB": {"Re": 0.69}, "their_moment_within_spheres_in_the_crystal_μB": {"Re": 0.84}}, "ground_state": {"method": "r²SCAN", "program": "our DFT code", "energy_above_hull_meV_per_atom": 40, "magnetic_order_without_4f_moments": "antiferromagnetic"}, "notes_on_the_results": {"notes": ["Relaxing forms new Re–O bonds of 2.03 Å in place of severed ones.", "It moves O atoms by up to 3.0 Å, so the values are of a face that has rearranged, and may no longer end as it was cut.", "A calculation of the band edges in HSE06 failed.", "Another cut of this face gives 1.31 J/m², as the mean of its two sides.", "The remaining notes are on the crystal's structure and ground state.", "Without a U, the gap in r²SCAN of a compound with moments on an open d shell can be several times too narrow.", "The ground state leaves out spin–orbit coupling, which is strong on Re, and can change or remove the moments, and with them the order and any gap."]}, "run_times": {"this_property": ["The learned potential PET-OMat, first guess at the structure, which DFT may not use (22 atoms): 10 s on 4 vCPUs (AMD EPYC).", "The learned potential PET-OMat, screening and relaxations of candidate slabs, 3 runs (at most 96 atoms): from 4.7 min (1 face) to 12 min (13 faces) on 16 vCPUs, summing to 25 min.", "Our DFT code, r²SCAN single point, 26 runs (spin-polarised): from 14 s (22 atoms, 120 k-points) to 15 min (66 atoms, 72 k-points, cell with vacuum) on 16 vCPUs, summing to 1.7 h.", "Our DFT code, r²SCAN single point, 2 runs (132 atoms, 40 k-points, spin-polarised, cell with vacuum): 14 to 16 min each on 32 vCPUs.", "Our DFT code, r²SCAN relaxation in a fixed cell, 13 runs (spin-polarised, cell with vacuum): from 65 s (44 atoms, 12 k-points, 9 steps) to 20 min (88 atoms, 15 k-points, 9 steps) on 16 vCPUs, summing to 95 min.", "Our DFT code, r²SCAN single point with band energies (132 atoms, 40 k-points, bands at 17 k-points, spin-polarised, cell with vacuum): 19 min on 32 vCPUs (Intel Xeon).", "Our DFT code, r²SCAN single point with band energies (22 atoms, 36 k-points, bands at 1 k-point, spin-polarised): 41 s on 4 vCPUs (Intel Xeon).", "Our DFT code, r²SCAN single point with band energies, 5 runs (spin-polarised): from 31 s (22 atoms, 64 k-points, bands at 1 k-point) to 9.0 min (66 atoms, 81 k-points, bands at 13 k-points, cell with vacuum) on 16 vCPUs, summing to 28 min.", "Our DFT code, HSE06 single point with band energies (22 atoms, 36 k-points, bands at 3 k-points, spin-polarised): 7.5 min on 16 vCPUs (AMD EPYC).", "Our DFT code, HSE06 single point, unfinished, 3 runs (88 atoms, 6 k-points, spin-polarised, cell with vacuum): 5.0 to 5.1 h each on 32 vCPUs, summing to 15 h.", "Our DFT code, HSE06 single point, unfinished (44 atoms, 16 k-points, spin-polarised, cell with vacuum): 5.0 h on 16 vCPUs (Intel Xeon).", "Our DFT code, HSE06 single point (44 atoms, 9 k-points, spin-polarised, cell with vacuum): 74 min on 16 vCPUs (Intel Xeon).", "Together these used 677 vCPU-hours.", "These runs were for 6 cuts of its faces together."]}}